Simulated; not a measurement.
{"property": "capture of carriers at a defect's level", "host": "wurtzite ZnO", "formula": "ZnO", "space_group": "P6_3mc", "defect": "a vacancy of O next to a vacancy of Zn", "symbol": "v_O–v_Zn", "level": "(+1/0)", "series": ["Capture at the levels of v_O–v_Zn in wurtzite ZnO", "Capture at the (+1/0) level of v_O in wurtzite ZnO, alone and with a neighbouring defect", "Capture at the (+1/0) level of v_Zn in wurtzite ZnO, alone and with a neighbouring defect"], "method": "Every value is calculated by DFT, and not measured, in our plane-wave PAW DFT code. Each is under its method's name: the screened hybrid HSE06; DD-r²SCAN, which is r²SCAN with a share of 1/ε∞ = 0.229 of unscreened exact exchange; the middle-range hybrid HISS; or plain r²SCAN, whose gap is too narrow. The cell has 140 sites, on r²SCAN's lattice, with one mean-value k-point and smooth cutoffs centred on 510 eV (HSE06 and HISS) and 540 eV (DD-r²SCAN and r²SCAN). Each charge's start came from a search of many sites, shapes and spins in r²SCAN and HSE06, on an earlier build. HSE06 relaxed those starts. To find two states that a downhill path joins, one charge's structure is then given the other charge and relaxed. Each method relaxed both states at those spins, and followed each along the line through the minima, with closed shells kept unpolarised. Lower electronic states were searched for at both minima's structures, and not at the other points. The points take a looser SCF tolerance than the default, which moved a test's energy by under 0.2 meV. Where the carrier leaves its orbital on the defect, the difference of the two curves is extended as a straight line. Levels have Kumagai and Oba's correction (Phys. Rev. B 89, 195205), and count from that method's own band edges. The ions beyond the cell are added, as a second vibration that a point charge displaces, to the relaxation energies, Huang–Rhys factors, light, barriers and cross-sections. Cross-sections follow Alkauskas, Yan and Van de Walle (Phys. Rev. B 90, 075202), on each method's anharmonic curves. All take HSE06's electron–phonon coupling with the bands within 26 meV of the edge, uncorrected for the cell's charge, and a point charge's Sommerfeld factor at HSE06's harmonic mean mass. That analysis is by our own code. There is no spin–orbit coupling, dispersion term, vibrational entropy or narrowing of the gap by vibrations.", "lab_check": {"result": "This kind missed most of the marks that were set before it was compared with measurements. Only its levels passed. The figures are HSE06's, mostly for Si, Ge and GaN, and no gate oxide or silicon nitride was checked.", "levels": "Passed in HSE06 and DD-r²SCAN, and missed in the other two. 55 of 57 were found, and missed by 0.13 eV on average (10% of the gap), and by up to 0.67. DD-r²SCAN's missed by 0.13, HISS's by 0.18 and r²SCAN's by 0.28. Differences within a host missed by 0.14 eV, which is 90% of their mean size, though those over 0.2 eV had the right sign in 93% of pairs. The only three in oxides (Ga₂O₃ and ZnO) were all about 0.4 eV too shallow (34 to 71% of their depth). HSE06's gaps of GaN and AlN are 8% too narrow, and the other hybrids' 5 to 16% too wide. Oxides' gaps may be further off.", "relaxation_energies": "Missed. 20 were too large by 0.17 eV on average (53% of the measured mean), as an offset and not a factor, and the other hybrids' were larger still. In GaN about 0.07 eV of that comes from how the measured ones are defined. Changes within a host were good to 28%, and those over 0.1 eV had the right sign in 96% of pairs. Ten phonon energies were 37% too low, largely as they leave out the ions beyond the cell.", "light": "Missed. All 16 energies were too low, by 0.45 eV on average (17%; DD-r²SCAN's missed by 12% and HISS's by 11%) and by up to 1.3 in ZnO, though changes over 0.2 eV within a host all had the right sign. Ten widths in GaN were within 11% on average, but their order was unreliable.", "cross_sections": "Missed badly. 30 of 44 got a value. The 16 that release under three times their relaxation energy were off by a median factor of 10, and by up to 10⁵. The other 14 were off by a median factor of about 6,000, and by up to 10¹⁰ or more, nearly all too low, as were all 7 at attractive centres.", "barriers": "Missed. The cross-sections' own had a value for only 11, which missed by 0.02 eV on average, or as much as their size. Of the 16 classical barriers on the curves, 8 were under 0.1 eV, and the rest were 0.12 to 2.3 eV. So a high barrier or a small cross-section here doesn't show that the real capture is slow."}, "known_error": "A random sample, of 69 levels of 25 defects, was repeated in HSE06 in a cell about twice as large, at one k-point. In gaps over 2 eV the levels moved by 0.3% of the gap on average, the relaxation energies by 1.5% of their mean and the barriers by 5% of theirs. In narrower gaps those were 1.3%, 7% and 27%, the last mostly in a few cases. Cross-sections typically moved under twofold, but at worst by over 10⁵ (in Ge). By the later, fuller set of those repeats, about one in nine distances between the minima, and one in seven Huang–Rhys factors, moved by 10% or more. Searching 26 crossings in all coordinates changed their barriers by about 20% of their mean, and lowered 5 by over 0.1 eV. In a small cell, VASP's HSE06 repeated 172 sums of the two relaxation energies to 0.3% of their mean in the wider gaps, and to 0.5% in the narrower. In one more it ended in another electronic state, and was 55% higher. A barrier that rests on an extended curve is rough. Searching 61 defects again, with three times the random moves, found a lower state at 7 of their 183 stable charges (4%).", "definitions": "Q is the mass-weighted distance along the straight line from the higher charge's minimum (x = 0) to the lower's (x = 1). A charge's relaxation energy is its energy at the other's structure above its own minimum. Its phonon energy is from the cell's curvature along Q about that minimum, and its Huang–Rhys factor counts the phonons in its relaxation. A barrier on the curves is the least classical energy at which the two states meet, with the carrier at its band's edge. Tunnelling or a crossing off the line can make a real activation energy far lower, and a repulsive centre's field adds to it. Marcus's is (released − λ)²/4λ, for the mean relaxation energy λ, where the two are within twofold. A capture is inverted if it releases more than the final charge's relaxation energy. Light's energies are vertical ones, between the level and that band's edge. They're given where they lie in the gap and both charges keep the carrier on the defect, and don't show that it glows. A width is at half height, for a Gaussian. It takes one vibration along the line for all those in the cell, and so is narrower than they would give wherever soft and stiff ones both take part. A cross-section is for direct capture by many phonons alone, into one final structure, and is the coefficient over √(3kT/m), with the density-of-states mass. It leaves out capture through excited or hydrogen-like states, other vibrations, Auger capture and light, so a real one can be far larger. The carrier is taken to be in its band, though many oxides trap holes by themselves. A host's atom between the sites, with an empty site beside it, has sometimes just swung aside by about 1 Å, with its bonds whole. A small v is a vacancy.", "notes_with_values_in_HSE06_unless_they_name_another_method": ["Some of these results are doubtful; see the notes after them."], "band_gap_eV": {"HSE06": 2.54, "DD-r²SCAN": 3.35, "HISS": 3.46, "r²SCAN": 1.26}, "level_above_valence_band_eV": {"HSE06": 0.45, "DD-r²SCAN": 0.96, "HISS": 0.96, "r²SCAN": -0.01}, "distance_between_the_minima_u½Å": {"HSE06": 2.63, "DD-r²SCAN": 2.77, "HISS": 2.83, "r²SCAN": 0.89}, "longest_move_of_an_atom_Å": {"HSE06": 0.16, "DD-r²SCAN": 0.17, "HISS": 0.18, "r²SCAN": 0.06}, "part_of_each_relaxation_energy_from_ions_beyond_the_cell_eV": 0.21, "states": [{"charge": 1, "net_spin_μB": 1, "structure_in_HSE06": "A 4-fold site of Zn is empty. A 4-fold site of O is empty. The two empty sites are 1.97 Å apart.", "relaxation_energy_eV": {"HSE06": 0.54, "DD-r²SCAN": 0.74, "HISS": 0.92, "r²SCAN": 0.26}, "phonon_energy_meV": {"HSE06": 23, "DD-r²SCAN": 25, "HISS": 27, "r²SCAN": 23}, "Huang_Rhys_factor": {"HSE06": 17.0, "DD-r²SCAN": 24.0, "HISS": 30.0, "r²SCAN": 5.1}}, {"charge": 0, "net_spin_μB": 0, "structure_in_HSE06": "A 4-fold site of Zn is empty. A 4-fold site of O is empty. The two empty sites are 1.97 Å apart.", "relaxation_energy_eV": {"HSE06": 0.87, "DD-r²SCAN": 0.98, "HISS": 1.09, "r²SCAN": 0.28}, "phonon_energy_meV": {"HSE06": 29, "DD-r²SCAN": 31, "HISS": 32, "r²SCAN": 27}, "Huang_Rhys_factor": {"HSE06": 25.0, "DD-r²SCAN": 28.0, "HISS": 30.0, "r²SCAN": 5.6}}], "electron_capture": {"reaction": "v_O–v_Zn(+1) + e⁻ → v_O–v_Zn(0)", "centre": "attractive", "energy_released_eV": {"HSE06": 2.1, "DD-r²SCAN": 2.39, "HISS": 2.5, "r²SCAN": 1.27}, "Marcus's_barrier_eV": {"HSE06": 0.69, "DD-r²SCAN": 0.68, "HISS": 0.55, "r²SCAN": 0.94}, "emitted_light_eV": {"HSE06": 1.23, "DD-r²SCAN": 1.41, "HISS": 1.41, "r²SCAN": 0.99}, "its_width_at_0_K_eV": {"HSE06": 0.44, "DD-r²SCAN": 0.46, "HISS": 0.48, "r²SCAN": 0.3}, "absorbed_light_that_frees_the_carrier_eV": {"DD-r²SCAN": 3.14, "HISS": 3.42}, "doubts_on_the_cross_section": "An attractive centre often captures much faster through its hydrogen-like states.", "direct_multiphonon_cross_section_at_300_K_cm²": {"HSE06": 5e-20, "DD-r²SCAN": 5.6e-21, "HISS": 1.1e-20, "r²SCAN": 4.5e-22}, "its_range_among_the_hybrids_in_decades": 1.0, "in_HSE06": {"coupling_eV_per_u½Å": 0.0028, "coupling_taken_at": "v_O–v_Zn(0)", "Sommerfeld_factor_at_300_K": 8.9, "coefficient_at_300_K_cm³_per_s": 1.2e-12, "cross_section_cm²": {"150 K": 3.7e-21, "450 K": 3.4e-19}, "its_activation_energy_near_300_K_eV": 0.12}}, "hole_capture": {"reaction": "v_O–v_Zn(0) + h⁺ → v_O–v_Zn(+1)", "centre": "neutral", "energy_released_eV": {"HSE06": 0.45, "DD-r²SCAN": 0.96, "HISS": 0.96, "r²SCAN": -0.01}, "barrier_rests_on_an_extended_curve_in": "DD-r²SCAN", "barrier_on_the_curves_eV": {"HSE06": 0.01, "DD-r²SCAN": 0.01, "HISS": 0.0, "r²SCAN": 0.07}, "Marcus's_barrier_eV": {"HSE06": 0.02, "DD-r²SCAN": 0.0, "HISS": 0.0, "r²SCAN": 0.07}, "emitted_light_eV": {"DD-r²SCAN": 0.21}, "absorbed_light_that_frees_the_carrier_eV": {"HSE06": 1.31, "DD-r²SCAN": 1.94, "HISS": 2.05, "r²SCAN": 0.26}, "doubts_on_the_cross_section": "A value over 2.5e-14 cm² passes what s-wave scattering allows at 300 K, so it only shows that the capture is very fast.", "direct_multiphonon_cross_section_at_300_K_cm²": {"HSE06": 8e-14, "DD-r²SCAN": 6.3e-14, "HISS": 7.7e-14, "r²SCAN": 5.9e-16}, "its_range_among_the_hybrids_in_decades": 0.1, "in_HSE06": {"coupling_eV_per_u½Å": 0.054, "coupling_taken_at": "v_O–v_Zn(+1)", "Sommerfeld_factor_at_300_K": 1.0, "coefficient_at_300_K_cm³_per_s": 7.1e-07, "cross_section_cm²": {"150 K": 1.3e-13, "450 K": 5.8e-14}, "its_activation_energy_near_300_K_eV": -0.02}}, "agreement_between_methods": {"the_level_lies": {"in the gap's lower half": "HSE06, DD-r²SCAN and HISS", "outside the gap": "r²SCAN"}, "the_lower_barrier_on_the_curves_is": {"the hole's": "HSE06, DD-r²SCAN, HISS and r²SCAN"}, "the_electron's_capture_is": {"inverted": "HSE06, DD-r²SCAN, HISS and r²SCAN"}, "the_hole's_capture_is": {"not inverted": "HSE06 and r²SCAN", "inverted": "DD-r²SCAN and HISS"}, "range_of_λ_among_the_hybrids_as_percent_of_its_mean": 35}, "atoms_in_HSE06": {"orbital_that_takes_the_carrier": "By Löwdin's projections at x = 0.5 and one k-point, which can make like atoms differ, it has 65% on O3 (mostly p) and 5% on O1 (mostly p), and 4% on the half of the atoms that is furthest from the defect.", "bonds_and_near_distances_that_change_most_Å_from_+1_to_0": ["O2–O1 3.381 → 3.510", "Zn4–O3 2.002 → 1.883", "Zn6–O3 1.994 → 1.878", "Zn5–O3 2.005 → 1.889", "Zn5–O5 1.962 → 2.025", "O4–Zn4 1.933 → 1.988", "Zn6–O6 1.950 → 2.001", "Zn2–Zn3 4.011 → 3.981", "O2–O3 3.485 → 3.511"], "shortest_distances_between_a_vacancy's_neighbours_Å": ["O–O 3.38 → 3.51 (3.21 in the perfect crystal)", "O–O 3.50 → 3.49 (3.24 in the perfect crystal)", "O–O 3.48 → 3.51 (3.21 in the perfect crystal)", "Zn–Zn 3.95 → 3.97 (3.24 in the perfect crystal)", "Zn–Zn 3.98 → 3.98 (3.21 in the perfect crystal)", "Zn–Zn 4.01 → 3.98 (3.21 in the perfect crystal)"], "columns": "atom | place at x = 0, in Å from the defect's middle | move to x = 1, in Å | moments at x = 0 and 1, in μB | Bader charges likewise", "nearest_atoms": ["O1 | -2.47 -0.50 -0.35 | -0.05 -0.06 0.00 | 0.02 0.00 | -1.28 -1.28", "O2 | -0.78 0.49 2.40 | -0.01 -0.03 0.12 | 0.01 0.00 | -1.28 -1.29", "O3 | -0.80 2.58 -0.40 | 0.02 -0.10 0.04 | 0.81 0.00 | -0.78 -1.28", "Zn1 | 0.78 -2.73 0.45 | -0.01 -0.01 0.01 | 0.00 0.00 | 1.26 1.26", "Zn2 | 2.77 0.68 0.47 | -0.02 0.02 -0.01 | 0.00 0.00 | 1.26 1.26", "Zn3 | 0.79 -0.47 -2.82 | -0.02 0.02 0.02 | 0.00 0.00 | 1.27 1.27", "O4 | -0.84 0.48 -2.97 | -0.01 0.02 -0.01 | 0.01 0.00 | -1.29 -1.29", "Zn4 | -0.82 2.32 -2.38 | 0.01 0.02 0.15 | 0.02 0.00 | 1.33 1.31", "Zn5 | -2.51 3.29 0.37 | 0.13 -0.07 -0.05 | 0.02 0.00 | 1.32 1.31", "Zn6 | 0.88 3.31 0.39 | -0.11 -0.04 -0.05 | 0.02 0.00 | 1.32 1.30", "O5 | -2.41 5.13 -0.30 | -0.02 0.02 0.01 | 0.03 0.00 | -1.29 -1.31", "O6 | 0.81 5.13 -0.32 | 0.03 0.04 0.01 | 0.03 0.00 | -1.29 -1.31"]}, "curves_in_HSE06": {"columns": "x | Q in u½Å | the cell's energy in eV above its own minimum, of v_O–v_Zn(+1) | of v_O–v_Zn(0). Brackets mark a point that the curve leaves out, as one charge's electrons are changing their state there or before it, and a dash one that wasn't obtained.", "points": ["-2.40 | -6.29 | 2.587 | 5.955", "-1.74 | -4.57 | 1.390 | 4.200", "-1.13 | -2.98 | 0.598 | 2.711", "-0.57 | -1.50 | 0.151 | 1.544", "0.00 | 0.00 | 0.000 | 0.657", "0.25 | 0.66 | 0.028 | 0.377", "0.50 | 1.31 | 0.105 | 0.171", "0.75 | 1.97 | 0.214 | 0.043", "1.00 | 2.63 | 0.334 | 0.000", "1.45 | 3.81 | (0.574) | 0.149", "1.89 | 4.97 | – | 0.613", "2.33 | 6.13 | – | 1.413", "2.78 | 7.32 | – | 2.614"]}, "host_crystal": {"primitive_cell_Å": ["3.2354 0.0000 0.0000", "-1.6177 2.8020 0.0000", "0.0000 0.0000 5.2115"], "supercell_matrix": [[2, 4, -1], [1, -3, -1], [-4, -3, -1]], "nearest_image_Å": 12.4, "means_over_directions_in_r²SCAN": {"optical_permittivity": 4.36, "static_permittivity": 9.08, "mean_longitudinal_optical_phonon_meV": 70}, "masses_of_one_band_and_valley_in_HSE06": {"electron": {"density_of_states": 0.25, "harmonic_mean": 0.25}, "hole": {"density_of_states": 1.7, "harmonic_mean": 0.7}}}, "notes_on_the_results": {"notes_with_values_in_HSE06_unless_they_name_another_method": ["In DD-r²SCAN the carrier changes its orbital on the defect between the minima. The curves keep to one orbital, so barriers beyond that change are less sure.", "In r²SCAN the level lies outside the gap, so one of the two charges would give up its carrier to a band."]}, "run_times": ["HSE06 relaxation and search for lower electronic states in our DFT code, 3 runs (138 atoms): 21 to 28 s each on one H100.", "HSE06 in our DFT code: both charges' relaxations, the points of both curves, and the searches for lower electronic states (138 atoms): 157 s on one H100.", "HSE06 relaxation of the perfect supercell, and band edges in the primitive cell, in our DFT code (140 atoms): 13 s on one H200.", "HSE06 electron–phonon couplings with the band edges in our DFT code (138 atoms): 118 s on one H100.", "DD-r²SCAN in our DFT code: both charges' relaxations, the points of both curves, and the searches for lower electronic states (138 atoms): 196 s on one H100.", "DD-r²SCAN relaxation of the perfect supercell, and band edges in the primitive cell, in our DFT code (140 atoms): 17 s on one H200.", "HISS in our DFT code: both charges' relaxations, the points of both curves, and the searches for lower electronic states (138 atoms): 200 s on one H100.", "HISS relaxation of the perfect supercell, and band edges in the primitive cell, in our DFT code (140 atoms): 26 s on one H200.", "r²SCAN in our DFT code: both charges' relaxations, the points of both curves, and the searches for lower electronic states (138 atoms): 744 s on 32 vCPUs (AMD EPYC 9755).", "r²SCAN relaxation of the perfect supercell, and band edges in the primitive cell, in our DFT code (140 atoms): 12 s on 32 vCPUs (AMD EPYC)."]}